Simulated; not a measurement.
{"formula": "BaPa2Se5", "space_group": "I4/mcm", "property": "magnetic ground state among collinear orders", "method": {"name": "r²SCAN+rVV10", "program": "dft", "known_error": "On compounds of Ce, Yb and the actinides in our tests, it told rightly whether a magnet has a net moment or is an antiferromagnet in 29 of 41, and gave moments to 30 of 43 that have no magnetic order. Its competing phases and elements may have used any of our builds. Put on one zero, their energies agreed within 0.13 meV per atom in nine of ten, but about one magnetic run in fifty ended in another state."}, "notes": ["The moments are spins alone, and a site's is that within a sphere whose radius is about 0.4 of its atom's shortest bond.", "A label such as Se1 counts that element's sites, in the structure's order.", "The values with spin–orbit coupling rest on a further run, with no atom moved and the spins started along c. All the others leave it out.", "The polarisation is averaged over about 0.1 eV.", "Few compounds of Pa have been made, so a missing competing phase is likelier than usual.", "A partly filled 5f shell has several states in r²SCAN, and a calculation can end in one that is up to 0.1 eV per atom above the lowest, with another gap and another ranking of the magnetic orders.", "The moments on protactinium are the spins alone, without the orbital moment, which opposes the spin and is usually as large or larger. The real moments on protactinium, and their order, may be quite different, or they may vanish.", "r²SCAN+rVV10 can give a metal moments that are too large, or that the real one lacks, and can choose the wrong order."], "caution": "Some of these results are doubtful; see the notes after them.", "values": {"magnetic_order": "ferromagnetic", "kind_of_order_is_decided_in_this_method": false, "net_moment_μB_per_formula_unit": 2.0, "magnetisation_T": 0.11, "site_moments_μB": {"Pa": 0.84, "Se1": -0.03, "Se2": -0.03}, "spin_polarisation_at_fermi_level_percent": 100, "whole_band_gap_of_the_insulating_spin_eV": 1.27, "with_spin_orbit": {"sizes_of_spin_moments_μB": {"Pa": 0.75}, "net_spin_moment_μB_per_formula_unit": 1.85}, "without_it_on_the_same_k_points": {"sizes_of_spin_moments_μB": {"Pa": 0.84}, "net_spin_moment_μB_per_formula_unit": 2.0}, "list_of_orders": [{"order": "parallel spins", "energy_meV_per_magnetic_atom": 0}, {"order": "spins opposed in none of the Pa–Pa pairs at 3.45 Å, none at 4.18 Å, none at 5.92 Å and all at 7.31 Å", "energy_meV_per_magnetic_atom": 0.8}, {"order": "spins opposed in none of the Pa–Pa pairs at 3.45 Å, half at 4.18 Å, all at 5.92 Å and half at 7.31 Å", "energy_meV_per_magnetic_atom": 13.5}, {"order": "spins opposed in all of the Pa–Pa pairs at 3.45 Å, half at 4.18 Å, all at 5.92 Å and all at 7.31 Å", "energy_meV_per_magnetic_atom": 24}]}, "structure": {"cell": {"a": 7.83, "c": 14}, "sites": [["Ba", "4a", 0, 0, 0.25], ["Pa", "8h", 0.1556, 0.6556, 0], ["Se", "4c", 0, 0, 0], ["Se", "16l", 0.1488, 0.6488, 0.3673]], "relaxed_in": "r²SCAN+rVV10", "starting_structure": "a calculated one from the Open Quantum Materials Database"}, "ground_state": {"method": "r²SCAN+rVV10", "program": "dft", "energy_above_hull_meV_per_atom": 0}, "notes_on_the_results": {"notes": ["By their coarse meshes of k-points, the list's energies can be several meV off.", "The magnetic order is undecided, since the lowest states are too close to rank with confidence. One of them has opposed spins and no net moment, and the values are for another. The pairs that Se bridges at over 140° are Pa–Se–Pa at 5.92 Å (180°).", "This is the lowest state found from 11 collinear starts. The list's distances and energies, per Pa, are from rougher runs with fewer k-points, on the structure relaxed from parallel spins. With the full k-points, and relaxed only where that promised a gain, the best other state lies 0.8 meV per Pa higher. The list leaves out further states, from +24 up.", "It is a half-metal, with its gap in the minority spin. r²SCAN puts the filled 5f levels of protactinium too high and the empty ones too low, which can close a gap, and then makes its magnetic order and spin polarisation unreliable.", "Spin–orbit coupling takes the ground state's density of states at the Fermi level from 0.42 to 0.73 per eV per atom. So large a change may come from a sharp peak, and is then unreliable."]}}